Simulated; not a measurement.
{"formula": "BaSb2B4O12", "space_group": "C2/c", "property": "relaxed structure and formation energy", "method": {"name": "r²SCAN", "program": "dft", "known_error": "On oxides and halides in our tests, it missed measured formation enthalpies by 0.07 eV per atom and volumes by 1% on average. Its competing phases and elements may have used any of our builds. Put on one zero, their energies agreed within 0.13 meV per atom in nine of ten, but about one magnetic run in fifty ended in another state."}, "notes": ["A learned potential took the relaxation's first steps, and DFT finished it. No distortion of lower symmetry was looked for, except any that an order of spins or orbitals brings, so the crystal may be unstable against one.", "The values with spin–orbit coupling rest on a further run, with no atom moved. All the others leave it out.", "The hull is built from a list of measured and predicted phases of these elements, in the same method. Most of those were relaxed by a learned potential and then loosely by DFT, which in a few left the potential's cell as it was.", "A label such as Sb1 counts that element's sites, in the structure's order.", "The formation energy is relative to bcc Ba, rhombohedral Sb, α-rhombohedral B and O₂ molecules.", "Our list of phases has no other structure of this formula, so none was compared.", "The gap in r²SCAN is typically 20 to 30% too narrow, by our tests."], "structure": {"cell": {"a": 6.982, "b": 11.857, "c": 11.108, "beta": 102.64}, "sites": [["Ba", "4e", 0, 0.5339, 0.25], ["Sb", "4c", 0.25, 0.25, 0], ["Sb", "4e", 0, 0.1924, 0.25], ["B", "8f", 0.1175, 0.0273, 0.8915], ["B", "8f", 0.1482, 0.1719, 0.6203], ["O", "8f", 0.0279, 0.2617, 0.5872], ["O", "8f", 0.0768, 0.0621, 0.6232], ["O", "8f", 0.1531, 0.3186, 0.3423], ["O", "8f", 0.1627, 0.0768, 0.3543], ["O", "8f", 0.1939, 0.1824, 0.1486], ["O", "8f", 0.2255, 0.4049, 0.0624]], "relaxed_in": "r²SCAN", "before_relaxation": {"source": "a measured one from the Crystallography Open Database", "space_group": "C2/c", "cell": {"a": 6.982, "b": 11.845, "c": 11.089, "beta": 102.77}, "sites": [["Ba", "4e", 0, 0.5339, 0.25], ["Sb", "4c", 0.25, 0.25, 0], ["Sb", "4e", 0, 0.1931, 0.25], ["B", "8f", 0.1175, 0.0259, 0.8921], ["B", "8f", 0.1481, 0.1716, 0.6199], ["O", "8f", 0.0268, 0.2616, 0.587], ["O", "8f", 0.0777, 0.0612, 0.6228], ["O", "8f", 0.1513, 0.3188, 0.3431], ["O", "8f", 0.1624, 0.078, 0.3552], ["O", "8f", 0.194, 0.1836, 0.1496], ["O", "8f", 0.2248, 0.4055, 0.0612]]}}, "values": {"formation_energy_eV_per_atom": -2.356, "energy_above_hull_meV_per_atom": 0, "cohesive_energy_eV_per_atom": 5.83, "band_gap_eV": 4.34, "gap_is_direct": false, "least_direct_gap_eV": 4.53, "density_g_per_cm3": 4.56, "volume_Å3_per_atom": 11.81, "magnetic_order": "none", "formation_energy_with_spin_orbit_eV_per_atom": -2.352, "band_gap_with_spin_orbit_eV": 4.34, "least_direct_gap_with_spin_orbit_eV": 4.54, "dimensions_of_bonding": 3, "is_polar": false, "nearest_neighbours_Å": {"B–O": 1.36, "Sb–O": 1.94, "Ba–O": 2.81}, "neighbours": {"Ba": "14 O at 2.81 to 3.56 Å", "Sb1 and Sb2": "6 O at 1.94 to 1.99 Å [SbO₆ octahedron, angles 82 to 96°]", "B1 and B2": "3 O at 1.36 to 1.40 Å", "O1, O3 and O4": "1 B at 1.36 Å, 1 Sb at 1.97 to 1.99 Å (B–O–Sb 124 to 132°) and 1 Ba at 2.87 to 3.06 Å", "O2": "2 B at 1.39 and 1.40 Å (128° apart) and 1 Ba at 3.19 Å", "O5": "2 Sb at 1.94 and 1.95 Å (139° apart) and 1 Ba at 2.81 Å", "O6": "1 B at 1.37 Å, 1 Sb at 1.98 Å (B–O–Sb 124°) and 2 Ba at 3.25 and 3.56 Å"}, "shortest_distances_of_other_pairs_Å": {"Ba–B": 3.46, "Sb–Sb": 3.65, "Ba–Sb": 3.9}, "lowest_mixture_of_other_formulas": [{"formula": "B2O3", "space_group": "P3_121", "share_of_atoms": 0.526, "formation_energy_eV_per_atom": -2.544, "structure_is_from": "the Materials Project"}, {"formula": "BaSb2O6", "space_group": "P-31m", "share_of_atoms": 0.474, "formation_energy_eV_per_atom": -2.075, "structure_is_from": "the Materials Project"}], "energy_above_that_mixture_meV_per_atom": -34}, "measured": ["Measured at an unlisted temperature: a = 6.982 Å, b = 11.845 Å, c = 11.089 Å and β = 102.77° (Huang et al., Inorganic Chemistry, 2014; COD 4338049). The relaxed volume is 0.3% larger. In the measured cell, the relaxed fractional coordinates put every atom within 0.02 Å of its measured place.", "Measured: volume 11.77 Å³/atom (293 K, diffraction)."], "notes_on_the_results": {"notes": ["Through its 14 O, Ba shares faces with 2 Sb, edges with 2 Ba, 3 Sb and 4 B, and corners with 2 Sb and 6 B. Through its 6 O, Sb1 shares faces with 2 Ba, and corners with 2 Ba, 2 Sb (Sb–O–Sb 139°) and 4 B. Through its 6 O, Sb2 shares edges with 3 Ba, and corners with 2 Sb (Sb–O–Sb 139°) and 4 B. Through its 3 O, B1 shares an edge with 1 Ba, and corners with 2 Ba, 2 Sb and 1 B (B–O–B 128°). Through its 3 O, B2 shares an edge with 1 Ba, and corners with 1 Ba, 2 Sb and 1 B (B–O–B 128°).", "The relaxed crystal is itself among the listed phases, one from the Materials Project, and the Materials Project or the COD lists a sample in its space group.", "No moments survive from a start with parallel spins.", "The band gap is indirect, from the zone-boundary point k = (0, 1, 0) to Γ. The least direct gap lies at Γ. Here k is in the reciprocal axes of the conventional cell."]}, "run_times": {"relaxation_and_ground_state": ["The learned potential PET-MAD, first guess at the structure, which DFT may not use (38 atoms): 14 s on 4 vCPUs (AMD EPYC).", "r²SCAN single point, 2 runs (38 atoms): 11 s (24 k-points, spin-polarised) and 23 s (96 k-points) on 16 vCPUs.", "r²SCAN single point (38 atoms, 18 k-points): 25 s on 4 vCPUs (Intel Xeon).", "r²SCAN relaxation (38 atoms, 24 k-points, 6 steps): 9 s on 16 vCPUs (AMD EPYC).", "r²SCAN single point with band energies, 2 runs (38 atoms, 24 k-points): 11 s (bands at 19 k-points) and 21 s (bands at 76 k-points) on 16 vCPUs (AMD EPYC).", "r²SCAN+SOC single point with band energies (38 atoms, 18 k-points, bands at 12 k-points): 20 s on 16 vCPUs (AMD EPYC).", "Together these used 28 vCPU-minutes."]}}